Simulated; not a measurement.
{"formula": "MgGa3Al2", "space_group": "Cmmm", "property": "plasma frequency and Fermi velocity", "method": {"name": "r²SCAN", "program": "The DFT code and BoltzTraP2 26.3.1", "known_error": "In our tests on 28 metals, its plasma frequencies missed the measured ones by 13% in the median and were mostly too high, most of all in the magnets Fe and FeSn, at 1.7 and 2.6 times the measured."}, "notes": ["BoltzTraP2 interpolated the bands from 6072 irreducible k-points. The sums over the Fermi surface are at 300 K, without spin–orbit coupling. The plasma frequency is Drude's, unscreened. All electrons are taken to have one mean free path λ, which isn't calculated. Correlations that make electrons heavier are left out."], "values": {"plasma_frequency_eV": 10.19, "rms_fermi_velocity_1e5_m_per_s": 13.9, "resistivity_times_mean_free_path_1e-16_ohm_m2": 6.89, "lowest_plasma_frequency_eV": 9.64, "highest_plasma_frequency_eV": 10.62, "resistivity_times_mean_free_path_along_best_axis_1e-16_ohm_m2": 6.41, "resistivity_times_mean_free_path_along_worst_axis_1e-16_ohm_m2": 7.55}, "structure": {"cell": {"a": 4.281, "b": 12.286, "c": 3.927}, "sites": [["Mg", "2a", 0, 0, 0], ["Ga", "2c", 0.5, 0, 0.5], ["Ga", "4j", 0, 0.1689, 0.5], ["Al", "4i", 0, 0.3295, 0]], "relaxed_in": "r²SCAN", "starting_structure": "a calculated one from the Alexandria database"}, "ground_state": {"method": "r²SCAN", "program": "dft", "energy_above_hull_meV_per_atom": 104, "magnetic_order": "none"}, "notes_on_the_results": {"notes": ["The plasma frequency is 10.62 eV along a, 10.29 along c and 9.64 along b, with a root mean square of 10.19. On their own k-mesh, these sums have 0.35 states per eV and atom at the Fermi level.", "The resistivity times λ is 6.41 × 10⁻¹⁶ Ω m² along a, 6.82 along c and 7.55 along b, with a harmonic mean of 6.89."]}, "run_times": {"this_property": ["r²SCAN single point with band energies (6 atoms, 400 k-points, bands at 136 k-points): 11 s on 4 vCPUs (AMD EPYC).", "r²SCAN single point with band energies, 9 runs (6 atoms, 400 k-points): from 6 s (bands at 336 k-points) to 21 s (bands at 3,036 k-points) on 16 vCPUs (AMD EPYC), summing to 95 s.", "BoltzTraP2, band interpolation and Boltzmann transport, 4 runs (6 atoms, 5 bands): from 8 s (136 irreducible k-points) to 40 s (2,299 irreducible k-points) on 4 vCPUs (AMD EPYC), summing to 71 s.", "BoltzTraP2, band interpolation and Boltzmann transport (6 atoms, 5 bands, 6,072 irreducible k-points): 2.3 min on 32 vCPUs (AMD EPYC).", "Together these used 1.8 vCPU-hours."]}}